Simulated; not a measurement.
{"formula": "Ca6PdSb2", "space_group": "P-62m", "property": "electric field gradients and quadrupole couplings", "method": {"name": "r²SCAN+rVV10", "program": "our DFT code", "known_error": "In our tests on 74 crystals, none a known magnet or with a U, 83 quadrupole couplings lay typically 10% from the measured ones, but small ones can be far off, and in four salts with nearly degenerate d orbitals Fe's Mössbauer splittings were mostly 1.6 to 3 times too large."}, "notes": ["The gradients are for atoms at rest. Vzz is the tensor's principal value of largest size. A coupling is the size of eQVzz/h, for the isotope's tabulated quadrupole moment Q (Stone, IAEA, INDC(NDS)-0833, 2021). A site's number counts its element's sites in the structure's order.", "Spin–orbit coupling is left out, which can move the gradients at and beside Sb. In our tests it moved some heavy elements' by next to nothing, and Bi's in Bi₂Se₃ by over half.", "The gradient at Pd is what is left of large parts that cancel. In our repeats of gradients over 0.3 × 10²¹ V/m² that passed our other checks, our DFT code's and VASP's sizes differed by over a quarter at 3 of 36 sites of Pd and 12 of 55 of Pt.", "The gradients are those of the magnetic state, whose order, uneven filling of the orbitals or slight distortion can give a site a gradient or an asymmetry that the structure's symmetry forbids. Where it makes a site's atoms differ, the largest is given. An NQR line leaves out the hyperfine field of that order, which would split it."], "caution": "Some of these results are doubtful; see the notes after them.", "structure": {"cell": {"a": 8.281, "c": 4.499}, "sites": [["Ca", "3f", 0.4094, 0, 0], ["Ca", "3g", 0.7546, 0, 0.5], ["Pd", "1a", 0, 0, 0], ["Sb", "2d", "1/3", "2/3", 0.5]], "relaxed_in": "r²SCAN+rVV10", "starting_structure": "a calculated one from the Alexandria database"}, "values": {"sites": {"Ca1": {"Vzz_1e21_V_per_m2": -0.38, "asymmetry": 0.53, "isotope": "43Ca", "quadrupole_coupling_size_MHz": 0.374, "highest_NQR_line_MHz": 0.078}, "Ca2": {"Vzz_1e21_V_per_m2": 1.44, "asymmetry": 0.37, "isotope": "43Ca", "quadrupole_coupling_size_MHz": 1.42, "highest_NQR_line_MHz": 0.301}, "Pd": {"Vzz_1e21_V_per_m2": 8.15, "asymmetry": 0.0, "isotope": "105Pd", "quadrupole_coupling_size_MHz": 130, "highest_NQR_line_MHz": 39.0}, "Sb": {"Vzz_1e21_V_per_m2": -0.44, "asymmetry": 0.0, "Vzz_axis": "along c", "isotope": "121Sb", "quadrupole_coupling_size_MHz": 5.79, "highest_NQR_line_MHz": 1.74}}}, "ground_state": {"method": "r²SCAN+rVV10", "program": "our DFT code", "energy_above_hull_meV_per_atom": 51, "magnetic_order": "ferromagnetic", "kind_of_order_is_decided_in_this_method": false}, "notes_on_the_results": {"notes": ["By Löwdin's projections, Sb's p orbital along the axis of Vzz holds 1.43 electrons, and the two across it 1.42 each on average. These counts move charge from anions to cations, so they compare only between sites with like neighbours, and to about 0.03 electron. In our tests an imbalance of under 0.2 electron followed the gradient poorly.", "At Ca1, Ca2 and Pd, a coarser mesh of k-points may change the gradient by up to a quarter, or by 0.04 × 10²¹ V/m² where it is small.", "The remaining notes are on the crystal's structure and ground state.", "The magnetic order is undecided, since a rougher run with opposed spins, which are slight within the atomic spheres, ended near or below parallel spins and wasn't followed up. DFT often gives a metal weak moments that the real one lacks, so this one's may not be real."]}, "run_times": {"this_property": ["Our DFT code, r²SCAN+rVV10 single point with electric field gradients, 2 runs (9 atoms, spin-polarised): 80 s (896 k-points) and 1.7 min (1,800 k-points) on 16 vCPUs (AMD EPYC).", "Our DFT code, r²SCAN+rVV10 single point (9 atoms, 396 k-points, spin-polarised): 47 s on 16 vCPUs (AMD EPYC).", "Together these used 62 vCPU-minutes."]}}